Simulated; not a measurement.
{"material": "amorphous SiO₂/largely crystalline HfO₂ with an oxide layer of 50% Ba and 50% Mg, at 10.9×10¹⁴ cations/cm²", "family": "thinner and thicker dipole layers between amorphous silica and largely crystalline hafnia", "design": {"dopant": "Ba", "codopant": "Mg", "share": 50, "cations": 12}, "added_cations_1e14_per_cm2": {"Ba": 5.44, "Mg": 5.44}, "method": "Learned potentials made this structure. NEP89 quenched the two films, and PET-MAD relaxed them, and then, with every mass set to 25 u, melted the middle of the stack at 5000 K, held it at 3200 K for 4.5 ps, cooled it to 1400 K in 9 ps and then to 100 K, and relaxed it. r²SCAN at 500 eV (PAW, Γ point, dipole correction) then relaxed it for up to 12 steps, towards 0.12 eV/Å. Atoms tagged 0 stayed where the potentials put them, and those tagged 2 moved as one body. The undoped stacks' and crystalline oxides' values were calculated beforehand in the DFT code, with the same PAW files. A threshold shift is the vacuum step of a blank, which is the same stack with a layer of HfO₂, less this stack's. The blank's layer has as many cations as this one. What HSE06 adds to the blank is taken from a blank with eight. No cell was tested for whether bonds still join the silica to the hafnia.", "check_against_measurements": "At this dose the method failed its check. With La, Al and Y, mean shifts from the blank were 0.37 V off, where predicting no shift gives 0.29, though the three came out in the measured order. From the stack with no layer, which wasn't the check's zero, they were 0.20 V off. The measured values were interpolated or scaled from other doses, and the other elements and quantities are unchecked at this one. No measured shift was compared for Ba. Measured with Mg alone, in other stacks: −0.2 V (Ritzenthaler et al., ICICDT 2015) and −0.5 V (Sato et al., VLSI Symposium 2008), both at unknown doses.", "limits": "There is no silicon channel, gate metal or fixed charge, and the layer was put at the interface by hand. The potentials have no explicit long-range electrostatics. PET-MAD's energies favour large dipoles more than r²SCAN's do, so it probably exaggerates differences between layers. The slab's free faces can set its gap. The melt's height is fixed by an assumed volume for each oxide, which the added thickness mostly repeats.", "note": "This is one small glass. Its step scatters from glass to glass by 0.6 to 1.2 V, depending on the layer, so only the mean of many is a prediction. A state's shares are as the DFT code divides it among the atoms, and another division would give other shares.", "zero_of_the_shifts": "The blank only adds HfO₂ to HfO₂, which should shift nothing, yet its vacuum step lies 0.41 ± 0.05 V from that of the stack with no layer, for an unknown cause. So the zero of these shifts is unsure by about that much, and those from the blank were mostly more negative than the measured ones.", "threshold_shift_of_all_cells_V": {"mean": -1.386, "standard_error": 0.094, "cells": 127, "mean_from_the_stack_with_no_layer": -0.976}, "r2SCAN": {"vacuum_step_hafnia_less_silica_eV": -0.179, "slab_gap_eV": 3.473, "highest_filled_state_shares": {"O": 0.92, "Si": 0.01, "Hf": 0.01, "Ba": 0.01, "Mg": 0.05}, "lowest_empty_state_shares": {"O": 0.69, "Si": 0.26, "Hf": 0.0, "Ba": 0.04, "Mg": 0.01}, "threshold_shift_V": -1.625, "largest_force_left_eV_per_angstrom": 0.104, "dopants": {"Ba": {"effective_coordination_number": 5.85, "oxygen_bond_angstrom": 2.738, "share_of_its_oxygens_on_Si": 0.54, "share_of_its_oxygens_on_Hf": 0.43}, "Mg": {"effective_coordination_number": 4.33, "oxygen_bond_angstrom": 2.021, "share_of_its_oxygens_on_Si": 0.22, "share_of_its_oxygens_on_Hf": 0.67}}, "Si_O_Si_bridges": 43, "oxygens_on_one_Si": 10, "O_O_bonds": 0}, "structure_from_the_learned_potentials": {"cell_angstrom": [10.5, 10.5, 30.0], "elements": "O O Si O O O O O O Si Si O Si Si Si O O O Si O O O Si O O O Si Si O O Si O O O Si O Si O O Si O O O O O Si O Si O Si Si O O Si Si Si O O O O O Si O O O O Si Si O O O O Hf Hf O Hf O O Hf O Hf O O Hf Hf O Hf O Hf O O O O O O Hf O O O O O Hf O Hf O O Hf Hf O O Hf O O O O O O O O O Hf O O O O Hf O O Hf Hf Hf O O Hf O Hf Hf O O O O O Hf O O O Ba Mg O Ba Ba Mg O Ba O Ba Mg Ba Mg O O O Mg O Mg O O O", "tags": "100001000111110101000100000111101001000111011101100111001001000100101010111212121111222121222211111122111121212122212122121122121111222222221122111111111111111111111111", "positions_angstrom": [[5.007, 4.406, 10.145], [2.27, 1.735, 8.429], [4.449, 5.534, 6.232], [8.019, 7.15, 5.239], [8.524, 3.012, 6.463], [1.057, 4.716, 10.373], [5.318, 6.712, 5.491], [0.569, 9.319, 8.679], [6.514, 10.289, 7.729], [2.995, 0.788, 9.546], [6.015, 6.174, 12.934], [5.652, 8.488, 9.608], [10.212, 2.412, 12.705], [9.357, 10.368, 14.082], [6.81, 8.898, 8.547], [10.282, 0.842, 13.087], [5.598, 1.404, 5.866], [8.332, 9.024, 9.221], [6.651, 0.181, 6.131], [6.735, 7.722, 7.437], [9.37, 0.597, 7.883], [8.732, 9.087, 13.293], [8.494, 4.187, 7.576], [1.124, 5.967, 8.354], [9.398, 8.479, 6.93], [2.342, 7.92, 7.208], [1.857, 1.486, 6.841], [10.184, 3.865, 10.139], [4.409, 1.121, 10.334], [6.071, 7.082, 14.225], [7.897, 4.032, 12.12], [7.057, 4.287, 8.276], [9.388, 4.342, 15.666], [2.818, 5.676, 6.137], [5.484, 4.293, 8.621], [0.331, 6.053, 14.297], [4.62, 2.615, 6.364], [8.17, 0.663, 5.694], [8.886, 5.684, 7.16], [4.594, 7.693, 10.666], [8.225, 0.745, 14.794], [3.343, 6.674, 10.06], [1.88, 10.378, 6.609], [5.856, 6.878, 11.461], [10.384, 2.549, 11.08], [1.692, 6.231, 9.932], [4.791, 5.529, 7.827], [0.352, 4.546, 14.902], [4.908, 4.974, 12.852], [1.972, 9.331, 7.843], [1.638, 6.504, 6.888], [8.859, 4.587, 10.893], [3.777, 2.917, 12.052], [5.016, 3.865, 11.658], [9.27, 1.555, 6.559], [6.573, 7.714, 5.817], [4.001, 8.665, 11.756], [0.367, 1.914, 6.282], [4.869, 4.063, 5.632], [3.743, 0.63, 13.177], [4.868, 2.918, 7.965], [9.285, 6.987, 6.277], [3.149, 9.836, 8.835], [6.525, 3.237, 11.767], [9.59, 3.572, 8.604], [6.321, 9.27, 5.344], [3.545, 1.303, 11.773], [9.541, 9.507, 8.186], [2.153, 0.888, 10.97], [3.066, 2.214, 6.044], [0.897, 7.282, 10.821], [0.346, 6.641, 5.886], [5.005, 4.365, 20.687], [8.424, 4.531, 20.473], [6.644, 3.368, 20.283], [3.166, 0.72, 23.224], [8.767, 0.437, 19.029], [8.416, 9.812, 22.745], [5.005, 9.731, 20.566], [6.664, 7.407, 24.758], [0.419, 10.255, 17.052], [4.794, 5.455, 19.009], [10.139, 3.294, 20.832], [4.09, 9.626, 16.805], [10.165, 5.968, 23.235], [3.162, 4.594, 24.709], [8.419, 3.303, 24.331], [3.359, 3.071, 20.598], [4.917, 8.555, 24.329], [6.628, 0.398, 21.116], [1.417, 7.084, 22.943], [4.914, 1.838, 22.938], [4.916, 7.086, 22.94], [3.164, 9.844, 24.692], [1.829, 8.164, 19.673], [8.394, 9.855, 20.602], [10.289, 8.351, 17.657], [10.179, 0.592, 21.125], [5.262, 0.37, 15.978], [1.567, 5.666, 18.914], [10.164, 7.406, 24.758], [3.166, 5.967, 23.235], [4.684, 7.875, 20.22], [10.088, 1.987, 19.218], [8.629, 6.082, 19.03], [10.011, 1.51, 17.043], [6.665, 5.97, 23.232], [3.012, 1.734, 19.133], [10.17, 2.153, 24.752], [8.772, 3.43, 18.736], [8.416, 8.558, 24.33], [1.399, 3.029, 18.929], [8.421, 4.562, 22.752], [1.42, 1.838, 22.933], [1.411, 9.809, 22.745], [9.97, 8.546, 20.577], [6.668, 9.85, 24.701], [3.104, 5.61, 21.171], [4.921, 9.81, 22.746], [10.17, 4.596, 24.709], [1.253, 9.75, 20.669], [3.166, 2.15, 24.758], [1.213, 0.45, 19.016], [6.774, 6.05, 17.173], [4.911, 4.56, 22.753], [4.915, 3.303, 24.333], [6.994, 8.766, 19.685], [6.666, 4.596, 24.703], [1.434, 4.37, 20.598], [6.276, 6.995, 18.958], [0.008, 7.096, 19.271], [10.338, 5.796, 21.023], [8.414, 7.086, 22.941], [10.168, 0.718, 23.225], [6.666, 2.156, 24.754], [1.416, 8.553, 24.33], [6.666, 0.721, 23.226], [3.168, 7.404, 24.761], [10.165, 9.848, 24.7], [8.417, 1.837, 22.938], [3.966, 2.861, 17.825], [3.122, 0.247, 21.029], [1.418, 3.302, 24.331], [1.416, 4.558, 22.75], [7.514, 5.44, 12.851], [4.024, 5.167, 16.235], [9.031, 7.396, 11.403], [4.928, 6.848, 15.914], [8.697, 2.985, 13.034], [5.891, 9.805, 13.738], [3.511, 2.639, 15.083], [5.439, 4.412, 17.248], [10.432, 9.699, 15.137], [8.905, 7.261, 15.484], [5.123, 8.026, 17.588], [6.612, 1.432, 18.109], [8.206, 4.651, 17.308], [2.076, 8.503, 13.398], [8.584, 2.46, 15.715], [0.61, 3.366, 13.651], [3.825, 8.436, 15.239], [1.511, 4.095, 15.899], [3.212, 6.788, 19.616], [4.401, 0.126, 18.819], [2.532, 4.56, 17.433], [6.948, 3.293, 16.558], [6.668, 5.83, 21.013], [2.315, 0.11, 16.65]]}, "structure_after_r2SCAN": {"cell_angstrom": [10.5, 10.5, 30.0], "elements": "O O Si O O O O O O Si Si O Si Si Si O O O Si O O O Si O O O Si Si O O Si O O O Si O Si O O Si O O O O O Si O Si O Si Si O O Si Si Si O O O O O Si O O O O Si Si O O O O Hf Hf O Hf O O Hf O Hf O O Hf Hf O Hf O Hf O O O O O O Hf O O O O O Hf O Hf O O Hf Hf O O Hf O O O O O O O O O Hf O O O O Hf O O Hf Hf Hf O O Hf O Hf Hf O O O O O Hf O O O Ba Mg O Ba Ba Mg O Ba O Ba Mg Ba Mg O O O Mg O Mg O O O", "tags": "100001000111110101000100000111101001000111011101100111001001000100101010111212121111222121222211111122111121212122212122121122121111222222221122111111111111111111111111", "positions_angstrom": [[4.998, 4.387, 10.134], [2.27, 1.735, 8.429], [4.449, 5.534, 6.232], [8.019, 7.15, 5.239], [8.524, 3.012, 6.463], [1.022, 4.746, 10.388], [5.318, 6.712, 5.491], [0.569, 9.319, 8.679], [6.514, 10.289, 7.729], [2.978, 0.777, 9.545], [6.008, 6.154, 12.864], [5.63, 8.492, 9.574], [10.198, 2.366, 12.621], [9.212, 10.35, 13.955], [6.81, 8.898, 8.547], [10.224, 0.805, 13.018], [5.598, 1.404, 5.866], [8.331, 9.018, 9.208], [6.651, 0.181, 6.131], [6.735, 7.722, 7.437], [9.37, 0.597, 7.883], [8.564, 9.134, 13.102], [8.494, 4.187, 7.576], [1.124, 5.967, 8.354], [9.398, 8.479, 6.93], [2.342, 7.92, 7.208], [1.857, 1.486, 6.841], [10.179, 3.859, 10.131], [4.382, 1.111, 10.338], [6.129, 7.073, 14.135], [7.862, 3.973, 12.079], [7.057, 4.287, 8.276], [9.372, 4.409, 15.447], [2.818, 5.676, 6.137], [5.484, 4.293, 8.621], [0.167, 6.075, 13.903], [4.62, 2.615, 6.364], [8.17, 0.663, 5.694], [8.886, 5.684, 7.16], [4.572, 7.687, 10.627], [8.113, 0.751, 14.686], [3.352, 6.642, 10.01], [1.88, 10.378, 6.609], [5.831, 6.869, 11.406], [10.377, 2.504, 11.002], [1.7, 6.243, 9.929], [4.791, 5.529, 7.827], [0.304, 4.637, 14.655], [4.883, 4.972, 12.805], [1.972, 9.331, 7.843], [1.638, 6.504, 6.888], [8.824, 4.527, 10.858], [3.738, 2.906, 12.026], [4.988, 3.84, 11.646], [9.27, 1.555, 6.559], [6.573, 7.714, 5.817], [3.956, 8.669, 11.687], [0.367, 1.914, 6.282], [4.869, 4.063, 5.632], [3.635, 0.604, 13.149], [4.868, 2.918, 7.965], [9.285, 6.987, 6.277], [3.149, 9.836, 8.835], [6.484, 3.179, 11.752], [9.59, 3.572, 8.604], [6.321, 9.27, 5.344], [3.488, 1.297, 11.756], [9.541, 9.507, 8.186], [2.107, 0.887, 10.939], [3.066, 2.214, 6.044], [0.944, 7.348, 10.771], [0.346, 6.641, 5.886], [5.061, 4.332, 20.412], [8.494, 4.47, 20.196], [6.715, 3.345, 20.064], [3.251, 0.729, 22.916], [9.067, 0.228, 18.557], [8.501, 9.821, 22.437], [5.094, 9.737, 20.287], [6.749, 7.416, 24.45], [0.278, 10.2, 16.89], [4.82, 5.393, 18.739], [10.228, 3.296, 20.531], [3.978, 9.506, 16.604], [10.25, 5.977, 22.927], [3.247, 4.603, 24.401], [8.504, 3.312, 24.023], [3.42, 3.065, 20.384], [5.002, 8.564, 24.021], [6.752, 0.381, 20.768], [1.502, 7.093, 22.635], [4.999, 1.848, 22.63], [5.001, 7.095, 22.632], [3.248, 9.853, 24.384], [1.909, 8.182, 19.367], [8.503, 9.834, 20.252], [10.256, 8.233, 17.406], [10.224, 0.606, 20.785], [5.19, 0.238, 15.802], [1.644, 5.676, 18.646], [10.249, 7.415, 24.45], [3.251, 5.976, 22.927], [4.8, 7.868, 20.058], [10.2, 1.999, 18.901], [8.757, 5.966, 18.728], [10.13, 1.591, 16.716], [6.75, 5.979, 22.924], [3.107, 1.718, 18.935], [10.254, 2.162, 24.444], [8.776, 3.319, 18.481], [8.501, 8.567, 24.022], [1.502, 3.027, 18.66], [8.506, 4.571, 22.444], [1.505, 1.847, 22.625], [1.496, 9.819, 22.437], [10.055, 8.531, 20.316], [6.753, 9.859, 24.393], [3.185, 5.636, 20.862], [5.006, 9.82, 22.438], [10.255, 4.605, 24.401], [1.322, 9.748, 20.369], [3.251, 2.159, 24.45], [1.342, 0.456, 18.72], [6.78, 6.07, 16.966], [4.996, 4.569, 22.444], [5.0, 3.312, 24.025], [7.09, 8.774, 19.276], [6.751, 4.606, 24.395], [1.525, 4.387, 20.326], [6.301, 6.963, 18.765], [0.08, 7.054, 19.013], [10.427, 5.797, 20.752], [8.499, 7.096, 22.633], [10.253, 0.728, 22.917], [6.751, 2.165, 24.446], [1.501, 8.563, 24.022], [6.751, 0.73, 22.918], [3.253, 7.413, 24.453], [10.25, 9.857, 24.392], [8.502, 1.847, 22.63], [4.076, 2.785, 17.604], [3.205, 0.26, 20.74], [1.503, 3.312, 24.023], [1.501, 4.568, 22.442], [7.482, 5.383, 12.786], [4.084, 5.054, 15.966], [9.114, 7.294, 11.471], [4.924, 6.769, 15.761], [8.686, 2.934, 12.979], [5.818, 9.734, 13.562], [3.39, 2.621, 14.956], [5.472, 4.326, 17.026], [10.22, 9.61, 15.008], [8.789, 7.243, 15.358], [4.868, 7.864, 17.485], [6.713, 1.257, 17.7], [8.23, 4.637, 17.112], [2.002, 8.617, 13.372], [8.642, 2.505, 15.474], [0.608, 3.339, 13.528], [3.862, 8.333, 15.012], [1.495, 4.35, 15.667], [3.329, 6.84, 19.294], [4.439, 0.079, 18.543], [2.584, 4.63, 17.194], [6.994, 3.275, 16.34], [6.744, 5.847, 20.671], [2.158, -0.2, 16.298]]}, "run_times": ["melt and quench of 2 cells with the learned potential PET-MAD, 64 runs (168 atoms): 2,081 to 5,093 s each on 4 vCPUs (AMD EPYC, Intel Xeon).", "r²SCAN relaxation, 127 runs (168 atoms): 87 to 958 s each on 16 vCPUs (AMD EPYC, Intel Xeon).", "HSE06 single point, 4 runs (168 atoms): 447 to 773 s each on 16 vCPUs (AMD EPYC, Intel Xeon)."]}